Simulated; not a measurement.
{"formula": "SrCu3Zn2", "space_group": "Cmcm", "property": "optical response and colour of a metal", "method": {"name": "r²SCAN", "program": "dft", "known_error": "In our tests on 21 metals, its reflectance near 633 nm missed the measured one by 4 percentage points in the median, but by 19 to 28 in copper, TiN and AuAl₂, and in an earlier test by 38 in VN."}, "notes": ["The spectrum is that of independent particles, without local fields or spin–orbit coupling. The free electrons' damping isn't calculated, but taken as 0.1 eV. The transitions between bands are smeared by 0.1 eV, and their lifetimes, which would smooth peaks and dips, are left out.", "A reflectance is a flat surface's at normal incidence, and the colour is that of its mirror reflection in daylight. They and ε are means over polarisations. The film is free-standing and has that mean ε, and the sunlight is AM1.5G. The sphere is far smaller than the wavelength, and a value for a range is a mean over photon energy.", "r²SCAN puts the filled d bands of Cu too high, so any transitions from them begin too low, in a true metal by some tenths of an eV.", "The lowest plasmon is taken as the first energy at which ε₁ rises through zero with an ε₂ under 2, or under 5 if that zero is sharp. The strongest peak of energy loss can lie far higher. Over 8 eV ε₁ often grazes zero, so the plasmon can be many eV wide, and another zero could have counted. Its energy hasn't been tested against measurement."], "structure": {"cell": {"a": 10, "b": 8.222, "c": 5.067}, "sites": [["Sr", "4c", 0, 0.1844, 0.25], ["Cu", "4c", 0, 0.5746, 0.25], ["Cu", "8g", 0.1954, 0.7637, 0.25], ["Zn", "8e", 0.288, 0, 0]], "relaxed_in": "r²SCAN", "starting_structure": "a calculated one from the Alexandria database"}, "values": {"unscreened_plasma_energy_of_free_electrons_eV": 4.5, "least_unscreened_plasma_energy_over_polarisations_eV": 3.4, "polarisation_of_plasmon_and_onset": "along b", "lowest_plasmon_eV": 10.96, "interband_onset_eV": null, "reflectance_percent": {"450 nm": 65, "550 nm": 71, "633 nm": 75, "650 nm": 75}, "permittivity_at_633_nm": {"ε1": -16, "ε2": 14}, "interband_ε2": {"0.5 eV": 84, "0.75 eV": 53, "1 eV": 43, "1.25 eV": 38, "1.5 eV": 28, "2 eV": 13, "3 eV": 5.6, "5 eV": 4.0}, "plasmonic_quality_−ε1/ε2_at_633_nm": 1.1, "colour_CIELAB": {"L*": 87, "a*": 2, "b*": 6, "C*": 6}, "sunlight_absorbed_by_an_opaque_piece_percent": 28, "daylight_through_a_10_nm_film_percent": 33, "width_of_hyperbolic_range_eV": 0.0, "absorption_of_a_small_sphere_in_water_um2_per_um3": {"400 to 700 nm": 25, "700 to 1350 nm": 3.3}, "mean_interband_ε2_from_800_to_2500_nm": 46}, "ground_state": {"method": "r²SCAN", "program": "dft", "energy_above_hull_meV_per_atom": 10, "magnetic_order": "none"}, "notes_on_the_results": {"notes": ["The free electrons' plasma energy is 4.50 eV (3.4 along a, 5.1 along b and 4.8 along c). The plasmon is given for light polarised along b, where the crystal conducts best. With the transitions between bands, the lowest plasmon lies at 10.96 eV, where that polarisation's ε₁ rises through zero and ε₂, with the free electrons' part, is 1.1.", "For light polarised along b, the ε₂ of the transitions between bands is already over 1 at 0.3 eV, the lowest energy that is looked at, so no onset is given. A clear window, in which it stays under 1 just above the plasmon, is looked for only where the plasmon lies under 5 eV.", "At 633 nm, depending on the polarisation, it reflects 71% along a, 78% along b and 77% along c, a contrast of 8 points by the unrounded values.", "The absorption of a small sphere of it in water has no strong, clear peak between 0.5 and 5 eV, but rises to 129 μm² per μm³ by 5 eV. The sphere's plasmon needs ε₁ near −3.5 and a small ε₂."]}, "run_times": {"this_property": ["r²SCAN single point with independent-particle optics (12 atoms, 288 k-points, 144-point k-mesh for the optics, 165 bands, k·p interpolation between the k-points): 2.5 min on 4 vCPUs (AMD EPYC)."]}}